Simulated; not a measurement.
{"formula": "Ba2Sr6Cu3Co5O24", "space_group": "P2", "property": "Bader charges", "method": {"name": "r²SCAN+U (U = 2.3 eV on Co), with Bader's analysis of the density", "program": "our DFT code", "known_error": "In our tests on over 100 crystals, our DFT code's and VASP's mean charges of an element differed by 0.01 e in the median, and by about 0.3 e at most, in perchlorates, where our DFT code's match a calculation with all the electrons."}, "notes": ["Sites are numbered by element in the order of the structure's list, and are given only where an element's atoms differ by 0.05 e or more.", "A Bader charge is not an oxidation state: in a salt it's usually smaller, and in an alloy it also counts how the atoms share the space.", "Our own script averages the atoms' charges, and gives any maximum of the density on a bond between two like atoms of a non-metal or metalloid to those atoms.", "Electrons between the atoms, as in an electride, count as an atom's unless the density has a maximum there.", "The remaining notes are on the crystal's structure and ground state.", "r²SCAN binds monovalent Cu in oxides too weakly against divalent Cu and the metal, by about 0.1 eV for each Cu atom in our test against measurement. So it makes Cu₂O unstable against CuO and Cu, though the real one is stable.", "r²SCAN+U can choose the wrong magnetic order, or give one to a crystal that really has none."], "caution": "The crystal's structure or ground state is in some doubt; see the notes after the results.", "structure": {"cell": {"a": 7.637, "b": 7.794, "c": 7.772, "beta": 90.02}, "sites": [["Ba", "2e", 0.2483, 0.0002, 0.2499], ["Sr", "2e", 0.2477, 0.5059, 0.2494], ["Sr", "2e", 0.2492, 0.5053, 0.7504], ["Sr", "2e", 0.2487, 0.9978, 0.7502], ["Cu", "1a", 0, 0.2537, 0], ["Cu", "1a", 0, 0.7508, 0], ["Cu", "1b", 0, 0.7519, 0.5], ["Co", "1b", 0, 0.2567, 0.5], ["Co", "1c", 0.5, 0.2537, 0], ["Co", "1c", 0.5, 0.7496, 0], ["Co", "1d", 0.5, 0.2545, 0.5], ["Co", "1d", 0.5, 0.7501, 0.5], ["O", "1a", 0, 0.002, 0], ["O", "1a", 0, 0.5025, 0], ["O", "1b", 0, 0.5044, 0.5], ["O", "1b", 0, 1.0022, 0.5], ["O", "1c", 0.5, -0.0005, 0], ["O", "1c", 0.5, 0.5037, 0], ["O", "1d", 0.5, 0.0008, 0.5], ["O", "1d", 0.5, 0.5032, 0.5], ["O", "2e", 0.0062, 0.258, 0.7513], ["O", "2e", 0.0055, 0.7447, 0.7499], ["O", "2e", 0.2371, 0.2573, 0.499], ["O", "2e", 0.2598, 0.748, 0.5028], ["O", "2e", 0.2589, 0.7472, 0.9971], ["O", "2e", 0.2635, 0.257, 0.9982], ["O", "2e", 0.4957, 0.2559, 0.7297], ["O", "2e", 0.4981, 0.7453, 0.7514]], "relaxed_in": "r²SCAN+U (U = 2.3 eV on Co)", "starting_structure": "a calculated one from the Materials Project"}, "values": {"mean_charges_e": {"Ba": 1.58, "Sr": 1.64, "Cu": 1.41, "Co": 1.75, "O": -1.08}, "charges_of_unlike_sites_e": {"Co1": 1.8, "Co2": 1.72, "Co3": 1.75, "Co4": 1.75, "Co5": 1.75, "O1": -1.1, "O2": -1.06, "O3": -1.07, "O4": -1.1, "O5": -1.14, "O6": -1.11, "O7": -1.13, "O8": -1.1, "O9": -1.09, "O10": -1.09, "O11": -1.05, "O12": -1.06, "O13": -1.05, "O14": -1.07, "O15": -1.08, "O16": -1.11}, "mean_basin_volumes_Å3": {"Ba": 19.4, "Sr": 15.1, "Cu": 7.3, "Co": 6.8, "O": 11.5}}, "ground_state": {"method": "r²SCAN+U", "program": "our DFT code", "energy_above_hull_meV_per_atom": 120, "magnetic_order": "ferrimagnetic", "kind_of_order_is_decided_in_this_method": false}, "notes_on_the_results": {"notes": ["The remaining notes are on the crystal's structure and ground state.", "Started from a learned potential's guess instead, DFT relaxes the crystal into another form, with space group P2 and 11.62 Å³ per atom, which is 5 meV per atom lower, and which the energy above the hull doesn't count.", "The crystal comes out as a metal with its U, which suits insulators: a U favours moments, and an order of charges or orbitals that would open a gap can be missed."]}, "run_times": {"this_property": ["Our DFT code, r²SCAN+U single point with Bader charges (40 atoms, 200 k-points, spin-polarised): 8.4 min on 16 vCPUs (AMD EPYC)."]}}